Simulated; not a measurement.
{"material": "amorphous SiO₂/largely crystalline HfO₂ with an oxide layer of 75% Sr and 25% Ge", "family": "dipole layers between amorphous silica and largely crystalline hafnia", "design": {"dopant": "Ge", "codopant": "Sr", "share": 75}, "added_cations_1e14_per_cm2": {"Ge": 1.81, "Sr": 5.44}, "method": "Learned potentials made this structure. NEP89 quenched the two films, and PET-MAD relaxed them, and then, with every mass set to 25 u, melted the middle of the stack at 5000 K, held it at 3200 K for 4.5 ps, cooled it to 1400 K in 9 ps and then to 100 K, and relaxed it. r²SCAN at 500 eV (PAW, Γ point, dipole correction) then relaxed it for up to 12 steps, towards 0.12 eV/Å. Atoms tagged 0 stayed where the potentials put them, and those tagged 2 moved as one body. The undoped stacks' and crystalline oxides' values were calculated beforehand in the DFT code, with the same PAW files. A threshold shift is the vacuum step of a blank, which is the same stack with a layer of HfO₂, less this stack's.", "check_against_measurements": "This method missed its check: for six elements, differences between mean shifts were 0.32 V off, where 0.25 was allowed and predicting no change gives 0.44. That supports a large change's direction, and not its size. The other quantities are unchecked. No measured shift was compared for Ge. Measured with Sr alone, in other stacks: the most negative of five caps of unknown dose (Kirsch et al., Applied Physics Letters, 2008), whose shifts were 0.25 to 0.6 V in size (Sivasubramani et al., VLSI Symposium 2007).", "limits": "There is no silicon channel, gate metal or fixed charge, and the layer was put at the interface by hand. The potentials have no explicit long-range electrostatics. PET-MAD's energies favour large dipoles more than r²SCAN's do, so it probably exaggerates differences between layers. The slab's free faces can set its gap. The melt's height is fixed by an assumed volume for each oxide, which the added thickness mostly repeats.", "note": "This is one small glass. Its step scatters from glass to glass by 0.6 to 1.2 V, depending on the layer, so only the mean of many is a prediction. A state's shares are as the DFT code divides it among the atoms, and another division would give other shares.", "zero_of_the_shifts": "The blank only adds HfO₂ to HfO₂, which should shift nothing, yet its vacuum step lies 0.26 ± 0.05 V from that of the stack with no layer, for an unknown cause. So the zero of these shifts is unsure by about that much, and those from the blank were mostly more negative than the measured ones.", "threshold_shift_of_all_cells_V": {"mean": -0.923, "standard_error": 0.083, "cells": 128, "mean_from_the_stack_with_no_layer": -0.659}, "r2SCAN": {"vacuum_step_hafnia_less_silica_eV": -0.734, "slab_gap_eV": 3.876, "highest_filled_state_shares": {"Si": 0.07, "O": 0.93, "Hf": 0.0, "Sr": 0.0, "Ge": 0.0}, "lowest_empty_state_shares": {"Si": 0.08, "O": 0.62, "Hf": 0.05, "Sr": 0.19, "Ge": 0.06}, "threshold_shift_V": -0.892, "largest_force_left_eV_per_angstrom": 0.105, "dopants": {"Ge": {"effective_coordination_number": 3.94, "oxygen_bond_angstrom": 1.759, "share_of_its_oxygens_on_Si": 0.38, "share_of_its_oxygens_on_Hf": 0.5}, "Sr": {"effective_coordination_number": 4.88, "oxygen_bond_angstrom": 2.526, "share_of_its_oxygens_on_Si": 0.6, "share_of_its_oxygens_on_Hf": 0.56}}, "Si_O_Si_bridges": 40, "oxygens_on_one_Si": 16, "O_O_bonds": 0}, "structure_from_the_learned_potentials": {"cell_angstrom": [10.5, 10.5, 29.0], "elements": "Si Si O O Si O O Si O Si Si Si O O O O Si Si O O O O Si O O O O O Si O Si O O O O O Si O Si O Si O O O O O O O O O Si O Si Si Si Si O Si O O O O O Si Si O O O O O O Si O O O O O O Hf O O O O O Hf O O Hf O Hf O O Hf O O O Hf Hf O Hf Hf O O Hf O O O O Hf Hf O Hf Hf Hf O O O O Hf O O O O O O O Hf O Hf Hf O O Hf O O O O Hf Hf Hf O Hf O O O O O O O Sr O Ge O Sr Ge O O Sr O Sr Sr Sr", "tags": "100111101110010111010010101001011010100111000111111010001110000100111010112212212112222221111121121222211212222121211112221111112122212121211122111111111111111111", "positions_angstrom": [[5.152, 0.247, 14.78], [10.06, 7.42, 6.213], [2.42, 7.739, 7.352], [4.676, 6.546, 8.642], [2.709, 4.757, 14.349], [0.426, 3.434, 9.253], [6.482, 2.895, 10.093], [6.4, 3.985, 6.76], [6.753, 0.426, 10.906], [0.611, 0.986, 11.669], [9.77, 8.727, 16.745], [7.18, 6.887, 5.907], [9.618, 8.591, 7.265], [5.333, 8.871, 11.773], [2.889, 2.609, 8.276], [0.562, 9.256, 9.363], [9.654, 2.931, 10.119], [7.256, 4.272, 9.611], [6.654, 5.325, 5.817], [8.678, 1.759, 9.484], [2.307, 5.9, 5.556], [6.117, 7.909, 5.176], [4.842, 5.815, 9.97], [0.992, 3.598, 6.75], [4.079, 4.297, 9.963], [8.722, 7.001, 5.347], [7.97, 6.474, 12.749], [6.251, 1.048, 8.324], [8.091, 9.01, 7.63], [6.147, 0.51, 16.005], [3.432, 8.661, 8.202], [3.468, 8.553, 9.84], [9.944, 10.384, 11.34], [0.709, 1.144, 8.197], [6.408, 5.432, 10.359], [4.889, 4.062, 7.329], [8.866, 7.739, 12.575], [2.571, 5.163, 8.03], [4.986, 8.916, 5.801], [2.66, 8.405, 12.328], [1.507, 0.039, 9.054], [4.239, 6.569, 11.333], [0.806, 8.001, 5.309], [0.138, 6.085, 6.974], [6.625, 2.439, 6.178], [5.951, 0.372, 13.329], [8.731, 4.25, 10.296], [4.168, 1.599, 14.658], [10.312, 2.406, 11.498], [7.874, 9.102, 12.599], [3.897, 8.217, 11.353], [2.778, 10.134, 8.195], [9.669, 9.24, 10.196], [1.266, 2.675, 8.085], [3.678, 4.028, 8.396], [6.469, 0.862, 6.699], [3.778, 4.323, 13.23], [6.534, 9.9, 12.159], [4.224, 9.458, 14.849], [7.447, 4.266, 7.959], [7.717, 10.283, 6.643], [4.834, 8.659, 7.408], [3.55, 8.438, 5.115], [7.072, 1.428, 9.678], [1.484, 5.181, 6.804], [7.299, 7.582, 7.393], [1.796, 0.809, 10.491], [8.337, 9.422, 9.229], [7.565, 9.699, 18.294], [5.354, 0.035, 5.774], [10.246, 7.616, 13.497], [2.321, 7.546, 5.737], [2.548, 6.235, 18.215], [7.294, 2.394, 18.144], [3.627, 4.369, 23.834], [6.072, 7.863, 23.882], [2.453, 0.775, 20.105], [6.392, 6.111, 22.07], [7.509, 0.863, 22.35], [2.672, 6.32, 14.828], [3.671, 6.108, 21.874], [2.993, 3.835, 15.701], [2.53, 7.86, 20.246], [8.926, 9.611, 21.873], [7.509, 4.362, 22.356], [8.88, 7.864, 23.831], [3.626, 0.864, 23.825], [2.26, 7.86, 22.351], [6.067, 0.859, 23.875], [6.404, 7.955, 18.768], [5.162, 6.491, 18.165], [0.502, 9.547, 19.575], [9.031, 9.8, 19.723], [9.618, 8.086, 18.248], [8.874, 0.865, 23.826], [2.509, 9.384, 18.072], [1.214, 7.848, 18.673], [10.174, 6.111, 23.459], [5.076, 7.925, 20.234], [2.26, 4.362, 22.356], [4.925, 9.609, 23.453], [6.391, 2.613, 22.067], [1.146, 9.612, 22.072], [8.875, 5.96, 19.639], [9.938, 1.226, 19.114], [6.071, 4.358, 23.885], [0.324, 6.229, 19.555], [8.919, 2.616, 21.873], [4.923, 6.11, 23.461], [2.257, 0.863, 22.354], [3.67, 2.619, 21.875], [8.56, 2.609, 19.661], [7.512, 7.861, 22.355], [3.656, 2.585, 19.643], [1.141, 6.111, 22.064], [7.717, 0.818, 20.304], [7.719, 6.333, 17.872], [1.965, 2.652, 18.386], [6.198, 0.707, 17.983], [8.878, 4.369, 23.831], [3.673, 9.609, 21.869], [1.14, 2.612, 22.064], [2.433, 4.408, 20.235], [0.621, 7.848, 16.259], [9.765, 4.089, 18.92], [8.914, 5.58, 15.359], [1.178, 4.562, 18.501], [5.089, 9.333, 18.064], [10.173, 9.611, 23.46], [3.92, 6.063, 19.752], [0.822, 7.859, 23.881], [0.816, 0.863, 23.883], [4.922, 2.612, 23.46], [7.668, 4.447, 20.244], [0.821, 4.359, 23.882], [7.915, 7.822, 20.208], [3.63, 7.862, 23.824], [1.196, 0.616, 18.265], [10.171, 2.612, 23.458], [0.333, 6.076, 15.113], [4.811, 4.221, 19.506], [3.815, 9.605, 19.723], [6.396, 9.61, 22.062], [8.92, 6.113, 21.873], [10.306, 10.225, 16.831], [1.466, 0.997, 12.996], [8.442, 8.313, 15.885], [4.474, 2.248, 17.483], [4.942, 0.902, 19.635], [3.626, 2.16, 12.245], [2.051, 1.004, 16.345], [7.786, 6.662, 16.059], [6.164, 6.397, 15.53], [1.265, 6.492, 11.78], [3.307, 2.168, 16.148], [9.574, 7.837, 11.027], [1.157, 4.757, 13.727], [5.849, 5.831, 13.146], [0.71, 5.008, 16.663], [1.769, 9.653, 14.478], [6.021, 4.337, 17.457], [3.983, 7.617, 16.375]]}, "structure_after_r2SCAN": {"cell_angstrom": [10.5, 10.5, 29.0], "elements": "Si Si O O Si O O Si O Si Si Si O O O O Si Si O O O O Si O O O O O Si O Si O O O O O Si O Si O Si O O O O O O O O O Si O Si Si Si Si O Si O O O O O Si Si O O O O O O Si O O O O O O Hf O O O O O Hf O O Hf O Hf O O Hf O O O Hf Hf O Hf Hf O O Hf O O O O Hf Hf O Hf Hf Hf O O O O Hf O O O O O O O Hf O Hf Hf O O Hf O O O O Hf Hf Hf O Hf O O O O O O O Sr O Ge O Sr Ge O O Sr O Sr Sr Sr", "tags": "100111101110010111010010101001011010100111000111111010001110000100111010112212212112222221111121121222211212222121211112221111112122212121211122111111111111111111", "positions_angstrom": [[4.956, 0.167, 14.753], [10.06, 7.42, 6.213], [2.42, 7.739, 7.352], [4.657, 6.546, 8.624], [2.455, 4.659, 14.247], [0.414, 3.428, 9.246], [6.478, 2.903, 10.093], [6.4, 3.985, 6.76], [6.715, 0.45, 10.918], [0.554, 0.954, 11.662], [9.491, 8.616, 16.621], [7.18, 6.887, 5.907], [9.618, 8.591, 7.265], [5.29, 8.874, 11.692], [2.889, 2.609, 8.276], [0.535, 9.243, 9.361], [9.638, 2.924, 10.108], [7.255, 4.271, 9.606], [6.654, 5.325, 5.817], [8.662, 1.756, 9.468], [2.307, 5.9, 5.556], [6.117, 7.909, 5.176], [4.842, 5.821, 9.957], [0.992, 3.598, 6.75], [4.091, 4.304, 9.948], [8.722, 7.001, 5.347], [7.767, 6.479, 12.654], [6.251, 1.048, 8.324], [8.091, 9.01, 7.63], [5.923, 0.414, 15.995], [3.432, 8.661, 8.202], [3.434, 8.524, 9.825], [9.891, 10.359, 11.329], [0.709, 1.144, 8.197], [6.404, 5.44, 10.321], [4.889, 4.062, 7.329], [8.726, 7.699, 12.525], [2.571, 5.163, 8.03], [4.986, 8.916, 5.801], [2.616, 8.384, 12.295], [1.489, 0.021, 9.05], [4.235, 6.55, 11.325], [0.806, 8.001, 5.309], [0.138, 6.085, 6.974], [6.625, 2.439, 6.178], [5.799, 0.306, 13.32], [8.725, 4.248, 10.295], [3.999, 1.54, 14.614], [10.285, 2.384, 11.48], [7.811, 9.11, 12.577], [3.861, 8.19, 11.338], [2.778, 10.134, 8.195], [9.636, 9.214, 10.189], [1.266, 2.675, 8.085], [3.678, 4.028, 8.396], [6.469, 0.862, 6.699], [3.508, 4.248, 13.098], [6.463, 9.893, 12.145], [3.996, 9.402, 14.815], [7.447, 4.266, 7.959], [7.717, 10.283, 6.643], [4.834, 8.659, 7.408], [3.55, 8.438, 5.115], [7.06, 1.432, 9.686], [1.484, 5.181, 6.804], [7.299, 7.582, 7.393], [1.757, 0.784, 10.495], [8.312, 9.424, 9.219], [7.235, 9.583, 18.212], [5.354, 0.035, 5.774], [10.075, 7.517, 13.471], [2.321, 7.546, 5.737], [2.208, 6.144, 18.125], [6.966, 2.327, 18.07], [3.281, 4.267, 23.744], [5.726, 7.761, 23.792], [2.107, 0.678, 20.008], [6.046, 6.009, 21.98], [7.162, 0.761, 22.26], [2.382, 6.242, 14.663], [3.325, 6.006, 21.784], [2.839, 3.786, 15.608], [2.187, 7.77, 20.151], [8.579, 9.509, 21.783], [7.163, 4.26, 22.266], [8.533, 7.761, 23.741], [3.28, 0.762, 23.735], [1.914, 7.758, 22.262], [5.721, 0.757, 23.785], [6.054, 7.861, 18.702], [4.828, 6.397, 18.086], [0.174, 9.473, 19.48], [8.704, 9.692, 19.631], [9.289, 8.055, 18.141], [8.527, 0.763, 23.736], [2.18, 9.303, 17.968], [0.881, 7.767, 18.566], [9.827, 6.009, 23.369], [4.743, 7.824, 20.17], [1.914, 4.26, 22.266], [4.579, 9.507, 23.363], [6.044, 2.511, 21.978], [0.799, 9.51, 21.982], [8.538, 5.851, 19.585], [9.579, 1.111, 18.942], [5.725, 4.256, 23.795], [-0.027, 6.16, 19.443], [8.573, 2.514, 21.784], [4.576, 6.008, 23.371], [1.911, 0.761, 22.264], [3.324, 2.517, 21.785], [8.236, 2.509, 19.569], [7.166, 7.759, 22.265], [3.322, 2.489, 19.571], [0.795, 6.008, 21.975], [7.37, 0.718, 20.191], [7.412, 6.244, 17.797], [1.629, 2.559, 18.324], [5.9, 0.615, 17.979], [8.531, 4.267, 23.741], [3.327, 9.507, 21.779], [0.794, 2.51, 21.974], [2.089, 4.327, 20.149], [0.327, 7.663, 16.221], [9.446, 3.997, 18.87], [8.604, 5.453, 15.29], [0.844, 4.469, 18.429], [4.756, 9.251, 18.01], [9.826, 9.508, 23.371], [3.57, 5.974, 19.668], [0.476, 7.757, 23.791], [0.47, 0.761, 23.793], [4.576, 2.51, 23.37], [7.325, 4.336, 20.154], [0.474, 4.257, 23.792], [7.582, 7.718, 20.118], [3.283, 7.76, 23.734], [0.871, 0.539, 18.153], [9.825, 2.51, 23.368], [0.034, 5.907, 15.042], [4.464, 4.131, 19.433], [3.466, 9.516, 19.644], [6.05, 9.508, 21.972], [8.573, 6.011, 21.783], [10.09, 10.094, 16.628], [1.384, 0.936, 12.999], [8.169, 8.2, 15.756], [4.173, 2.148, 17.44], [4.598, 0.809, 19.596], [3.527, 2.018, 12.216], [1.789, 0.966, 16.242], [7.502, 6.566, 16.0], [5.883, 6.302, 15.456], [1.232, 6.484, 11.857], [3.068, 2.101, 16.061], [9.497, 7.814, 11.006], [0.892, 4.6, 13.68], [5.74, 5.582, 13.123], [0.447, 4.81, 16.553], [1.516, 9.606, 14.502], [5.68, 4.244, 17.385], [3.675, 7.501, 16.274]]}, "run_times": ["melt and quench of 2 cells with the learned potential PET-MAD, 64 runs (162 atoms): 2,434 to 6,188 s each on 4 vCPUs (AMD EPYC, Intel Xeon).", "r²SCAN relaxation, 128 runs (162 atoms): 106 to 1,242 s each on 16 vCPUs (AMD EPYC, Intel Xeon).", "HSE06 single point, 4 runs (162 atoms): 413 to 866 s each on 16 vCPUs (AMD EPYC, Intel Xeon)."]}